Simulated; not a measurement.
{"formula": "BiB2O4(OH)", "space_group": "P3_1", "property": "electronic permittivity and Born charges", "method": {"name": "HSE06 perturbation theory, with the ions held, on the structure from r²SCAN", "program": "dft", "known_error": "In our tests of HSE06 on 19 crystals without moments, the electronic permittivity was typically 2% from the measured one, and at worst 35% too low, but no tested crystal was molecular or hydrogen-bonded."}, "notes": ["The indices and the reflectance, at normal incidence, hold well below the gap and above the vibrations, and the polarisability is by Clausius and Mossotti's relation.", "Tensors have x along a and y in the plane of a and b, and a Born tensor is that of the atom at its site's listed position, with a row for each direction of the field. An element's sites are numbered in the structure's order.", "The structure's stability wasn't tested in HSE06.", "The values leave out spin–orbit coupling.", "The remaining notes are on the crystal's structure and ground state.", "With spin–orbit coupling a gap in r²SCAN is usually too narrow, so it needn't be nearer the real one than the gap without."], "values": {"electronic_permittivity": 3.77, "refractive_index": 1.94, "principal_refractive_indices": [1.942, 1.942, 1.943], "birefringence": 0.0, "reflectance_below_the_gap": 0.103, "electronic_polarisability_Å3_per_formula_unit": 9.89, "electronic_permittivity_tensor": [[3.77, 0, 0], [0, 3.77, 0], [0, 0, 3.77]], "born_charges_e": [{"site": "Bi", "mean": 4.5, "tensor": [[4.51, 0.03, -0.06], [0.01, 4.89, -0.17], [0.3, 0.19, 4.09]]}, {"site": "H", "mean": 0.55, "tensor": [[0.4, -0.07, 0.08], [-0.03, 0.56, -0.11], [0.1, -0.08, 0.69]]}, {"site": "B1", "mean": 2.49, "tensor": [[2.28, 0.07, 0.46], [-0.15, 2.84, 0.52], [0.2, -0.09, 2.36]]}, {"site": "B2", "mean": 2.61, "tensor": [[2.39, 0.04, 0.24], [0.28, 2.48, -0.21], [0.4, -0.11, 2.97]]}, {"site": "O1", "mean": -2.01, "tensor": [[-1.42, 0.58, -0.31], [0.67, -2.57, 0.18], [-0.44, 0.05, -2.05]]}, {"site": "O2", "mean": -2.13, "tensor": [[-2.24, 0.18, 0.4], [0.2, -2.19, -0.01], [0.48, 0.08, -1.96]]}, {"site": "O3", "mean": -2.19, "tensor": [[-1.02, -0.49, -0.07], [-0.46, -3.05, 0.04], [0.02, 0.24, -2.51]]}, {"site": "O4", "mean": -2.14, "tensor": [[-2.28, 0.47, 0.17], [0.32, -2.29, 0.02], [0.22, -0.08, -1.85]]}, {"site": "O5", "mean": -1.68, "tensor": [[-1.08, 0.45, 0.11], [0.42, -2.2, -0.49], [0.12, -0.36, -1.74]]}]}, "structure": {"cell": {"a": 6.688, "c": 6.681}, "sites": [["Bi", "3a", 0.0505, 0.4328, 0], ["H", "3a", 0.5681, 0.2388, 1.0093], ["B", "3a", 0.1105, 0.103, 0.402], ["B", "3a", 0.3899, 0, 0.2156], ["O", "3a", 0.0125, 0.0677, 0.9293], ["O", "3a", 0.1335, 0.3353, 0.4081], ["O", "3a", 0.144, 0.5765, 0.6929], ["O", "3a", 0.3405, 0.1487, 0.3438], ["O", "3a", 0.5455, 0.3968, 0.7694]], "relaxed_in": "r²SCAN", "starting_structure": "a calculated one from the Materials Cloud three-dimensional crystals database, as copied in the data set Massive Atomic Diversity"}, "ground_state": {"method": "r²SCAN", "program": "dft", "energy_above_hull_meV_per_atom": 5, "magnetic_order": "none"}, "notes_on_the_results": {"notes": ["The remaining notes are on the crystal's structure and ground state.", "Without spin–orbit coupling, a wide gap in r²SCAN of an oxide of Bi is typically within about 10% of the measured edge of absorption."]}, "run_times": {"this_property": ["HSE06 single point (27 atoms, 12 k-points): 15 s on 16 vCPUs (AMD EPYC).", "HSE06 DFPT permittivity and Born charges with their ground state (27 atoms, 12 k-points, further k-points of its own for the field's response): 43 s on 16 vCPUs (AMD EPYC).", "Together these used 15 vCPU-minutes."]}}